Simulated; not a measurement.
{"series": "Loss of NH2 from Nb(NH2)Z4 as a radical, in the gas", "what_changes": "the ligand Z, which stays", "about": "These values are gathered from the members' own records, and the series may have further members that aren't given here. A pair of members is compared in the methods that have both. The methods disagree on it if two put it in opposite orders, each by more than any stated margin, and it's otherwise too close to tell if one is within that margin. Signs are counted likewise. A percentage is null where the mean size is within the margin. Agreement between methods doesn't show that they're right.", "quantities": [{"quantity": "the reaction's enthalpy at 298 K, in kJ/mol", "methods_and_checks": ["Single points, in Gaussian bases, on PBE0-D3(BJ) structures, with shared vibrational and spin–orbit terms. CCSD(T) is in a triple-zeta basis, with MP2's correction to quadruple zeta. A member may never have been made. The check that follows covers only the members that are marked as within it. On 30 measured transition metals' bond enthalpies (nearly all to F, Cl or methyl, and none of them to Zr or Hf), ωB97M-V is off by a mean of 18 kJ/mol (4.8%), and passes the marks that were set beforehand."], "members": [{"member": "NbF4(NH2) (Z = F)", "ωB97M-V": 340.3, "PBE0-D3(BJ)": 336.5, "r²SCAN-D4": 347.0, "ωB97M(2)": 350.3, "CCSD(T)": 346.0}, {"member": "NbCl4(NH2) (Z = Cl)", "ωB97M-V": 269.7, "PBE0-D3(BJ)": 272.4, "r²SCAN-D4": 281.9, "ωB97M(2)": 286.7, "CCSD(T)": 281.6}, {"member": "Nb(NH2)5 (Z = NH2, amido)", "ωB97M-V": 265.7, "PBE0-D3(BJ)": 261.8, "r²SCAN-D4": 274.0, "ωB97M(2)": 281.9, "CCSD(T)": 278.2}], "agreement": {"margin": 4.0, "all methods": {"on_each_member's_sign": {"agree": 3, "disagree": 0}, "on_each_pair's_order": {"agree": 2, "disagree": 0, "too_close_to_tell": 1}}, "PBE0-D3(BJ) against ωB97M-V": {"on_each_member's_sign": {"agree": 3, "disagree": 0}, "on_each_pair's_order": {"agree": 2, "disagree": 0, "too_close_to_tell": 1}, "mean_difference": -1.67, "mean_absolute_difference_as_percent_of_the_mean_size": 1.2, "mean_absolute_difference_in_changes_between_members_as_percent_of_their_mean_size": 8.8}, "r²SCAN-D4 against ωB97M-V": {"on_each_member's_sign": {"agree": 3, "disagree": 0}, "on_each_pair's_order": {"agree": 2, "disagree": 0, "too_close_to_tell": 1}, "mean_difference": 9.07, "mean_absolute_difference_as_percent_of_the_mean_size": 3.1, "mean_absolute_difference_in_changes_between_members_as_percent_of_their_mean_size": 7.4}, "ωB97M(2) against ωB97M-V": {"on_each_member's_sign": {"agree": 3, "disagree": 0}, "on_each_pair's_order": {"agree": 2, "disagree": 0, "too_close_to_tell": 1}, "mean_difference": 14.4, "mean_absolute_difference_as_percent_of_the_mean_size": 4.9, "mean_absolute_difference_in_changes_between_members_as_percent_of_their_mean_size": 9.4}, "CCSD(T) against ωB97M-V": {"on_each_member's_sign": {"agree": 3, "disagree": 0}, "on_each_pair's_order": {"agree": 2, "disagree": 0, "too_close_to_tell": 1}, "mean_difference": 10.0, "mean_absolute_difference_as_percent_of_the_mean_size": 3.4, "mean_absolute_difference_in_changes_between_members_as_percent_of_their_mean_size": 9.1}}}, {"quantity": "the length of the bond that breaks, in Å", "methods_and_checks": ["Relaxed in PBE0-D3(BJ), in the DFT code. On 33 measured gas-phase bond lengths, PBE0-D3(BJ) is off by a mean of 0.009 Å (0.5%), and passes the marks that were set beforehand."], "members": [{"member": "NbF4(NH2) (Z = F)", "PBE0-D3(BJ)": 1.936}, {"member": "NbCl4(NH2) (Z = Cl)", "PBE0-D3(BJ)": 1.938}, {"member": "Nb(NH2)5 (Z = NH2, amido)", "PBE0-D3(BJ)": 2.02}]}]}